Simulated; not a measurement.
{"film": "amorphous In–Ga–Zn oxide (In:Ga:Zn = 5:1:3)", "defect": "one H in an oxygen vacancy", "method": "Plane-wave PAW DFT in VASP 6.6.1, with the potentials In_d, Ga_d_GW, Zn, O and H, at 450 eV, in a periodic amorphous cell of about 72 metal atoms, made self-consistent at the one k-point (¼, ¼, ¼). Each run begins with a rough one in PBEsol, which in a charged cell gives a BRMIX warning, as it starts from neutral atoms. Every run is a single point at a structure that r²SCAN relaxed in our DFT code, in a cell that a learned potential had quenched. A defect's structure is a minimum from a search about one site. It needn't be the lowest there, nor its charge the stable one. The cell has one defect for about 100 O, and a uniform background cancels any charge. Its O are matched to the perfect film's by the least movement, which also names any vacant site, and a distance from the defect is from the nearest of that site and its H. r²SCAN and LAK are meta-GGAs, and HSE06 is a screened hybrid. A quadrupole coupling, as NMR sees it, is C_Q = eQV_zz/h, where V_zz is the largest principal value in size of the electric field gradient at the nucleus, with the atoms at rest and no spin. η is that tensor's asymmetry, from 0 to 1, and near 1 the sign of C_Q means little. Q is 2.85783 for ²H, −25.58 for ¹⁷O, 772 for ¹¹⁵In, 107 for ⁷¹Ga and 122 for ⁶⁷Zn, in mb (Pyykkö, Mol. Phys. 116, 1328, 2018), the last good to 8%. The cores are frozen, so their polarisation is left out. The atoms described are any H, any hydroxyl's O, the nearest metal to any H on metal and, where electrons are trapped, the nearby metal or pair of metals whose spheres gain most s electrons in r²SCAN. Beside an H, those must also match the metals that hold the electrons in our DFT code. If that leaves no O or no metal, the most changed one is added, which is that within 4 Å whose 1s level the defect moves most, up or down. In, Ga and Zn count as bonded to O within 2.65, 2.35 and 2.5 Å, and to H within 2.45, 2.2 and 2.25, and H to O within 1.3.", "film's_making": "The film is modelled by 6 cubic, periodic and stoichiometric cells of 168 atoms, with no surface and no hydrogen of their own. A learned potential cooled each from a melt, at 10 K/ps from 1,900 to 700 K, at no pressure. 2 more of this film's cells were dropped for beginning to crystallise. r²SCAN relaxed the cells to zero pressure, though a cube keeps a shear stress of about 1 GPa, and aged them: it put a vacancy (neutral, and +2) or a proton at each O, or a hydride beside each metal atom, relaxed, undid that and relaxed again, and kept any form that was over 0.04 eV lower with no O–O or metal–metal bond. A wider search can still find lower ones. A sputtered or ALD film isn't made so, and its structure may differ.", "known_errors": "Against PySCF's r²SCAN with all electrons in 11 small molecules, the gradients at In, Ga and Zn were on average 10 to 12% too small with the usual potentials, and 2 to 4% with semicore ones, which free the next s and p shells. With either they were about 4% too small at O, and 3% too large at H. In four cells of amorphous InGaZnO₄, semicore potentials raised In's by 10%, Ga's by 9% and Zn's by 4%. No value here is corrected for that. In five defects' cells with the usual potentials, a cutoff of 600 eV or four k-points moved an element's in r²SCAN by under 1% on average. No larger cell was tried, and no second code has repeated a film.", "lab_check": "Against seven measured couplings of Zn, Ga and O in crystalline oxides and hydroxides, r²SCAN's median miss was 20%, which misses our bar of 15%, LAK's 20% and HSE06's 18%. r²SCAN's were 20 to 26% too small at three Ga, 43% at the one Zn, and up to 17% too large at three O. With semicore potentials, which we tried afterwards, its median miss was 18%. We found none at In or H, or in a film.", "series": "Quadrupole couplings: single H atoms in oxygen vacancies in amorphous In–Ga–Zn oxide (In:Ga:Zn = 5:1:3)", "cell": {"name": "cell 6, site 143", "atoms_with_no_defect": "In40 Ga8 Zn24 O96", "side_Å": 12.89, "film's_density_g/cm³": 6.31}, "charge": "−1", "hydrogen_is": "H on metal", "metals_about_the_vacant_site_in_the_perfect_film": "In2Zn2", "atoms_within_4_Å_of_the_defect_or_described_below,_by_their_numbers_in_this_cell,_xyz_in_Å": "the vacant site: 1.22 -0.34 0.91; H 167: 0.00 0.00 0.00; Zn 55: -1.03 -0.62 1.07; In 19: 2.17 -1.42 1.73; Zn 64: -0.08 -0.59 -1.62; In 39: 1.34 1.25 2.08; O 96: 0.74 1.01 -2.18; O 142: -1.83 1.18 1.29; O 90: -0.27 -1.84 2.38; O 141: -0.46 -2.42 -1.31; In 13: -2.39 1.32 -0.76; O 144: -2.13 -0.31 -2.04; Zn 69: 0.86 2.62 -1.12; O 147: 4.04 -1.14 0.40; O 103: 2.01 -3.28 0.68; O 101: -2.56 -1.79 0.75; O 74: 1.91 2.91 0.61; O 162: 0.08 0.71 3.88; O 154: -1.19 3.06 -0.66; O 161: 2.67 -2.17 -1.72; Ga 47: -0.30 -1.08 4.05; O 83: 2.74 1.46 3.59; O 125: 3.84 -1.65 3.03; In 23: 4.01 -0.32 -1.55; Zn 57: -1.24 3.36 1.24; O 164: 0.24 2.99 2.49; In 2: -2.51 -2.67 -1.36; O 120: 3.61 1.70 -1.41", "about_this_form": ["A wider search in r²SCAN has since found a lower form at this site and charge.", "In r²SCAN this form's highest filled level lies over the conduction edge or within 0.3 eV of it, so in a larger cell the band may take its electrons.", "Its H is bonded as at charge +1, and metals nearby trap the two further electrons. Except in Ga-rich films with no In, such forms nearly always lie over their site's form at +1 in HSE06, even with the Fermi level at the conduction edge."], "nuclei": [{"nucleus": "²H of atom 167", "is": "an H on metal", "neighbours_(and_how_many_O_each_metal_has)": "Zn at 1.62 Å (3 O), Zn at 1.72 Å (3 O); nearest O at 2.51 and 2.53 Å", "C_Q_MHz": {"r²SCAN": 0.057, "LAK": 0.059, "HSE06": 0.059}, "η": {"r²SCAN": 0.52, "LAK": 0.52, "HSE06": 0.54}}, {"nucleus": "¹⁷O of atom 96", "is": "the most changed O within 4 Å", "neighbours_(and_how_many_O_each_metal_has)": "Ga at 1.88 Å (4 O), Zn at 1.89 Å (3 O), Zn at 1.93 Å (4 O)", "from_the_defect_Å": 2.51, "in_the_perfect_film": "Ga at 1.89 Å (4 O), Zn at 1.93 Å (4 O), Zn at 1.95 Å (4 O)", "moved_from_there_Å": 0.37, "in_the_perfect_film_in_r²SCAN": {"C_Q_MHz": 4.11, "η": 0.3}, "C_Q_MHz": {"r²SCAN": 5.0, "LAK": 4.68, "HSE06": 5.18}, "η": {"r²SCAN": 0.65, "LAK": 0.69, "HSE06": 0.63}}, {"nucleus": "⁶⁷Zn of atom 55", "is": "the nearest metal to an H on metal", "neighbours": "O at 1.94, 1.94 and 1.98 Å; H at 1.62 Å; nearest metal Zn at 2.85 Å", "from_the_defect_Å": 1.62, "in_the_perfect_film": "O at 1.97, 1.99, 2.00, 2.12 and 2.26 Å; nearest metal Zn at 2.81 Å", "moved_from_there_Å": 0.3, "in_the_perfect_film_in_r²SCAN": {"C_Q_MHz": 22.4, "η": 0.29}, "C_Q_MHz": {"r²SCAN": 20.8, "LAK": 21.1, "HSE06": 21.2}, "η": {"r²SCAN": 0.78, "LAK": 0.79, "HSE06": 0.81}}, {"nucleus": "¹¹⁵In of atom 19", "is": "a metal with a share of the trapped electrons", "neighbours": "O at 2.12, 2.14, 2.31 and 2.56 Å; nearest metal In at 2.83 Å", "from_the_defect_Å": 1.66, "in_the_perfect_film": "O at 2.07, 2.11, 2.17, 2.19 and 2.29 Å; nearest metal Ga at 3.17 Å", "moved_from_there_Å": 0.79, "s_electrons_gained_in_r²SCAN": 0.15, "in_the_perfect_film_in_r²SCAN": {"C_Q_MHz": -201, "η": 0.84}, "C_Q_MHz": {"r²SCAN": 299, "LAK": 305, "HSE06": 318}, "η": {"r²SCAN": 0.83, "LAK": 0.9, "HSE06": 0.85}}, {"nucleus": "¹¹⁵In of atom 39", "is": "a metal with a share of the trapped electrons", "neighbours": "O at 2.07, 2.10, 2.26 and 2.29 Å; nearest metal In at 2.83 Å", "from_the_defect_Å": 1.98, "in_the_perfect_film": "O at 2.06, 2.08, 2.08, 2.15 and 2.22 Å; nearest metal Zn at 3.20 Å", "moved_from_there_Å": 0.23, "s_electrons_gained_in_r²SCAN": 0.11, "in_the_perfect_film_in_r²SCAN": {"C_Q_MHz": -178, "η": 0.66}, "C_Q_MHz": {"r²SCAN": -266, "LAK": -282, "HSE06": -285}, "η": {"r²SCAN": 0.62, "LAK": 0.58, "HSE06": 0.6}}], "other_atoms_within_4_Å": {"columns": "the atom (and its neighbours), its distance from the defect in Å, C_Q in MHz in the perfect film in r²SCAN, the same here in r²SCAN, LAK and HSE06, and η here in r²SCAN", "rows": ["Zn 64 (3 O and 1 H, was 4 O) 1.72 -13.5 -35.8 -35.8 -37.5 0.24", "O 142 (In2Zn2, was In2Zn) 2.53 3.03 2.51 2.41 2.62 0.67", "O 90 (InGaZn2) 2.57 2.85 -1.42 -1.38 -1.50 0.87", "O 141 (In2Zn, was In2Zn2) 2.79 4.09 4.65 4.32 4.91 0.18", "In 13 (5 O) 2.83 356 252 248 264 0.48", "O 144 (In3Zn, was In3) 2.96 5.91 2.91 2.69 3.18 0.09", "Zn 69 (4 O) 2.97 -24.4 -24.6 -24.9 -25.6 0.54", "O 147 (In4, was In3) 2.97 4.92 1.67 1.56 1.88 0.61", "O 103 (In4) 3.06 1.76 -2.42 -2.29 -2.53 0.52", "O 101 (InGaZn2) 3.21 -3.66 -3.40 -3.34 -3.47 0.48", "O 74 (In2Zn2) 3.34 2.47 2.73 2.68 2.75 0.21", "O 162 (In3Ga) 3.34 -2.65 -2.68 -2.61 -2.77 0.10", "O 154 (In2Zn2) 3.35 1.19 -1.00 -0.96 -1.04 0.24", "O 161 (In4, was In4Zn) 3.51 -2.16 -2.31 -2.20 2.54 0.98", "Ga 47 (4 O, was 5 O) 3.56 10.6 9.1 9.1 9.4 0.63", "O 83 (In3) 3.56 4.16 4.43 3.97 4.73 0.20", "O 125 (In4) 3.61 -3.55 2.20 2.03 2.36 0.95", "In 23 (5 O) 3.73 -148 152 150 161 0.36", "Zn 57 (5 O, was 4 O) 3.79 -19.1 -16.7 -17.1 -17.4 0.85", "O 164 (In2Zn2) 3.82 -1.93 -1.99 -1.79 -2.14 0.69", "In 2 (6 O) 3.91 97 -205 -206 -217 0.66", "O 120 (In2Zn) 3.91 4.57 5.24 4.91 5.45 0.46"]}, "run_times": ["r²SCAN ground state, with core levels and field gradients, in VASP, 2 runs (168 atoms): 642 to 766 s each on 16 vCPUs (AMD EPYC).", "LAK ground state, with core levels and field gradients, in VASP (168 atoms): 1,118 s on 16 vCPUs (AMD EPYC).", "HSE06 ground state, with core levels and field gradients, in VASP (168 atoms): 2,459 s on 16 vCPUs (Intel Xeon)."]}